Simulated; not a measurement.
{"formula": "Tl2Np2ZrSe6", "space_group": "C2/m", "property": "relaxed structure and formation energy", "method": {"name": "r²SCAN+rVV10", "program": "dft", "known_error": "On compounds of Pa to Cm in our tests, with or without rVV10, it missed over 50 measured formation enthalpies by 0.07 to 0.08 eV per atom and 147 volumes by 2.2% on average."}, "notes": ["A learned potential took the relaxation's first steps, and DFT finished it. No distortion of lower symmetry was looked for, except any that an order of spins or orbitals brings, so the crystal may be unstable against one.", "The values with spin–orbit coupling rest on a further run, with no atom moved and the spins started along c. All the others leave it out. With Pa to Cm we haven't tested the coupling's effect on the formation energy against measurement, and it can differ much between functionals and between programs.", "The hull is built from a list of measured and predicted phases of these elements, in the same method. Most of those were relaxed by a learned potential and then loosely by DFT, which in a few left the potential's cell as it was.", "In our tests the cohesive energies of 22 transition metals missed by 0.4 eV per atom on average, and a compound carries its elements' errors in proportion.", "In our tests the cohesive energies of Th to Cm missed by up to 1 eV per atom.", "Without spin–orbit coupling, which lowers free atoms of Tl, Pb, Bi and Po, the cohesive energy is too high.", "A label such as Se1 counts that element's sites, in the structure's order.", "Our list of phases has no other structure of this formula, so none was compared.", "A partly filled 5f shell has several states in r²SCAN, and a calculation can end in one that is up to 0.1 eV per atom above the lowest, with another gap and another ranking of the magnetic orders.", "The moments on neptunium are the spins alone, without the orbital moment, which opposes the spin and is usually as large or larger. The real moments on neptunium, and their order, may be quite different, or they may vanish.", "Neptunium has no stable isotope, so this crystal is radioactive.", "With spin–orbit coupling a gap in r²SCAN+rVV10 is usually too narrow, so it needn't be nearer the real one than the gap without.", "r²SCAN+rVV10 can choose the wrong magnetic order, or give one to a crystal that really has none."], "caution": "Some of these results are doubtful; see the notes after them.", "values": {"formation_energy_eV_per_atom": -1.402, "energy_above_hull_meV_per_atom": null, "cohesive_energy_eV_per_atom": 4.74, "band_gap_eV": 0.45, "gap_is_direct": false, "least_direct_gap_eV": 0.83, "density_g_per_cm3": 7.16, "volume_Å3_per_atom": 30.51, "magnetic_order": "ferromagnetic", "kind_of_order_is_decided_in_this_method": false, "net_moment_μB_per_formula_unit": 8.0, "formation_energy_with_spin_orbit_eV_per_atom": -1.341, "band_gap_with_spin_orbit_eV": 0.33, "dimensions_of_bonding": 3, "is_polar": false, "nearest_neighbours_Å": {"Zr–Se": 2.72, "Np–Se": 2.91, "Tl–Se": 3.23}, "neighbours": {"Tl": "6 Se (2 at 3.23, 2 at 3.26 and 2 at 3.33 Å) [TlSe₆ octahedron, angles 73 to 104°]", "Np": "6 Se (2 at 2.91 and 4 at 2.92 Å) [NpSe₆ octahedron, angles 82 to 94°]", "Zr": "6 Se (4 at 2.72 and 2 at 2.73 Å) [ZrSe₆ octahedron]", "Se1": "1 Zr at 2.73 Å, 2 Np at 2.92 Å and 2 Tl at 3.23 Å", "Se2": "1 Zr at 2.72 Å, 2 Np at 2.91 and 2.92 Å and 2 Tl at 3.26 and 3.33 Å"}, "lowest_mixture_of_other_formulas": null, "energy_above_that_mixture_meV_per_atom": null}, "structure": {"cell": {"a": 7.155, "b": 12.312, "c": 8.005, "beta": 107.84}, "sites": [["Tl", "4g", 0, 0.1715, 0], ["Np", "4h", 0, 0.3332, 0.5], ["Zr", "2c", 0, 0, 0.5], ["Se", "4i", 0.2401, 0, 0.2929], ["Se", "8j", 0.228, 0.1555, 0.7054]], "relaxed_in": "r²SCAN+rVV10", "before_relaxation": {"source": "a calculated one from the Alexandria database", "space_group": "C2/m", "cell": {"a": 7.055, "b": 12.164, "c": 8.222, "beta": 106.92}, "sites": [["Tl", "4g", 0, 0.1693, 0], ["Np", "4h", 0, 0.3331, 0.5], ["Zr", "2c", 0, 0, 0.5], ["Se", "4i", 0.2499, 0, 0.2977], ["Se", "8j", 0.2293, 0.1594, 0.7015]]}}, "notes_on_the_results": {"notes": ["Another state ties with parallel spins, which are shown by convention.", "Through its 6 Se, Tl shares edges with 3 Tl, 4 Np and 2 Zr, and corners with 4 Np and 2 Zr. Through its 6 Se, Np shares edges with 4 Tl, 3 Np and 3 Zr, and corners with 4 Tl. Through its 6 Se, Zr shares edges with 4 Tl and 6 Np, and corners with 4 Tl.", "The formation energy is relative to hcp Tl, α-Np, ω-Zr (lower in r²SCAN+rVV10 than its usual form) and trigonal Se.", "The magnetic order is undecided, since the lowest states are too close to rank with confidence.", "The band gap is indirect, from the zone-boundary point k = (0, 0, 0.5) to the zone-boundary point k = (0, 1, 0). Both edges of the gap belong to the majority spin. The least direct gap within one spin lies at the zone-boundary point k = (0, 1, 0). r²SCAN puts the filled 5f levels of neptunium too high and the empty ones too low, so the real gap may be much wider than r²SCAN's. Here k is in the reciprocal axes of the conventional cell.", "Spin–orbit coupling changes the gap by at most a third, and on average narrows the direct gaps by under a third of the least one, so the bands are taken not to be inverted by it.", "A run with spin–orbit coupling can settle in several states, so it was started both afresh and from the saved density of a run without the coupling. The start from the density gives the values with the coupling, since it ended 30 meV per Np atom below the fresh start, which had a gap of 0.28 eV. These starts can't rule out a still lower state. Each run that read the density was on the DFT code, and its time includes a repeat of the run that saved it."]}, "run_times": {"relaxation_and_ground_state": ["The learned potential PET-OMat, first guess at the structure, which DFT may not use (11 atoms): 7 s on 4 vCPUs (AMD EPYC).", "r²SCAN+rVV10 single point (11 atoms, 30 k-points, spin-polarised): 60 s on 4 vCPUs (AMD EPYC).", "r²SCAN+rVV10 single point, 13 runs (spin-polarised): from 12 s (11 atoms, 4×4×4 k-mesh, light settings) to 2.4 min (44 atoms, 16 k-points, light settings) on 16 vCPUs, summing to 12 min.", "r²SCAN+rVV10 relaxation, 4 runs (spin-polarised): from 81 s (11 atoms, 162 k-points, 2 steps) to 2.5 min (11 atoms, 63 k-points, 7 steps) on 16 vCPUs, summing to 7.4 min.", "r²SCAN+rVV10 single point with band energies, 3 runs (11 atoms, spin-polarised): from 54 s (36 k-points, bands at 14 k-points) to 2.9 min (162 k-points, bands at 137 k-points) on 16 vCPUs (Intel Xeon), summing to 4.9 min.", "r²SCAN+rVV10+SOC single point with band energies, 2 runs (11 atoms, 36 k-points): 4.5 min (bands at 14 k-points) and 15 min (with a search for the band edges over many further k-points) on 16 vCPUs (Intel Xeon).", "r²SCAN+rVV10+SOC single point with band energies, 2 runs (11 atoms, 36 k-points): 17 min (bands at 14 k-points) and 64 min (with a search for the band edges over many further k-points) on 4 vCPUs (Intel Xeon).", "Together these used 17 vCPU-hours."]}}